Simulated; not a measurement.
{"formula": "V6MoCr3", "space_group": "P2_1/m", "property": "relaxed structure and formation energy", "method": {"name": "r²SCAN", "program": "dft", "known_error": "On magnetic metals in our tests, it missed measured formation enthalpies by 0.08 eV per atom and volumes by 2% on average. Its competing phases and elements may have used any of our builds. Put on one zero, their energies agreed within 0.13 meV per atom in nine of ten, but about one magnetic run in fifty ended in another state."}, "notes": ["A learned potential took the relaxation's first steps, and DFT finished it. No distortion of lower symmetry was looked for, except any that an order of spins or orbitals brings, so the crystal may be unstable against one.", "The hull is built from a list of measured and predicted phases of these elements, in the same method. Most of those were relaxed by a learned potential and then loosely by DFT, which in a few left the potential's cell as it was.", "In our tests the cohesive energies of 22 transition metals missed by 0.4 eV per atom on average, and a compound carries its elements' errors in proportion.", "The states at the Fermi level are averaged over about 0.1 eV.", "A label such as V1 counts that element's sites, in the structure's order.", "The formation energy is relative to bcc V, bcc Mo and antiferromagnetic bcc Cr.", "Our list of phases has no other structure of this formula, so none was compared.", "r²SCAN puts the magnetic metals Cr, Fe and Co too low in energy beside many of their compounds, so one that has been made can seem unstable, most of all where that element is among its competing phases. In our tests, the formation energies of CoSb, Co₂P, Zr₂Co, HfCo₂, FeGe, FeSi and Cr₃Si lay about 0.1 to 0.2 eV per atom above measured ones, but those of Pt's alloys with Cr or Fe (CrPt₃, FePt, FePt₃ and Fe₃Pt) lay about as far below.", "r²SCAN can give a metal moments that are too large, or that the real one lacks, and can choose the wrong order."], "caution": "Some of these results are doubtful; see the notes after them.", "values": {"formation_energy_eV_per_atom": 0.001, "energy_above_hull_meV_per_atom": 41, "cohesive_energy_eV_per_atom": 4.41, "band_gap_eV": 0.0, "states_at_fermi_level_per_eV_per_atom": 0.96, "unenhanced_sommerfeld_coefficient_mJ_per_K2_per_mol_of_atoms": 2.27, "density_g_per_cm3": 7.06, "volume_Å3_per_atom": 13.11, "magnetic_order": "antiferromagnetic", "kind_of_order_is_decided_in_this_method": false, "net_moment_μB_per_formula_unit": 0.0, "dimensions_of_bonding": 3, "is_polar": false, "nearest_neighbours_Å": {"V–Cr": 2.51, "V–V": 2.51, "V–Mo": 2.57}, "neighbours": {"V1": "7 Cr at 2.53 to 2.58 Å and 7 V (1 at 2.57 and 6 at 2.91 to 2.95 Å)", "V2 and V5": "4 Cr at 2.52 to 2.60 Å, 3 Mo at 2.59 to 2.66 Å and 7 V at 2.65 to 3.08 Å", "V3": "8 V at 2.51 to 2.65 Å, 4 Cr (2 at 2.95 and 2 at 2.96 Å) and 2 Mo at 2.98 Å", "V4": "9 V (3 at 2.51 to 2.57 and 6 at 2.95 to 3.03 Å), 4 Cr (2 at 2.54, 1 at 2.60 and 1 at 2.62 Å) and 1 Mo at 2.57 Å", "V6": "5 Cr at 2.51 to 2.64 Å, 8 V (2 at 2.58 and 6 at 2.91 to 3.03 Å) and 1 Mo at 2.60 Å", "Mo": "10 V at 2.57 to 2.98 Å, 2 Cr at 3.01 and 3.02 Å and 2 Mo at 3.03 Å", "Cr1": "8 V at 2.51 to 2.60 Å, 5 Cr (1 at 2.94, 2 at 2.95 and 2 at 2.96 Å) and 1 Mo at 3.01 Å", "Cr2": "11 V (8 at 2.53 to 2.62 and 3 at 2.95 to 2.96 Å) and 3 Cr (1 at 2.94 and 2 at 2.95 Å)", "Cr3": "9 V (8 at 2.52 to 2.64 and 1 at 2.96 Å), 4 Cr (2 at 2.96 and 2 at 2.98 Å) and 1 Mo at 3.02 Å"}, "lowest_mixture_of_other_formulas": [{"formula": "V14Mo", "space_group": "P-1", "share_of_atoms": 0.54, "formation_energy_eV_per_atom": -0.04, "structure_is_from": "our own calculations"}, {"formula": "Cr", "share_of_atoms": 0.3}, {"formula": "V3Mo2", "space_group": "R-3m", "share_of_atoms": 0.16, "formation_energy_eV_per_atom": -0.121, "structure_is_by_analogy": true}], "energy_above_that_mixture_meV_per_atom": 41}, "structure": {"cell": {"a": 7.297, "b": 4.165, "c": 8.973, "beta": 105.95}, "sites": [["V", "2e", 0.0483, 0.25, 0.4019], ["V", "2e", 0.2422, 0.25, 0.9988], ["V", "2e", 0.3499, 0.25, 0.3064], ["V", "2e", 0.4458, 0.25, 0.5973], ["V", "2e", 0.658, 0.25, 0.2035], ["V", "2e", 0.8546, 0.25, 0.7973], ["Mo", "2e", 0.5511, 0.25, 0.8958], ["Cr", "2e", 0.1445, 0.25, 0.6978], ["Cr", "2e", 0.7516, 0.25, 0.4972], ["Cr", "2e", 0.9545, 0.25, 0.103]], "relaxed_in": "r²SCAN", "before_relaxation": {"source": "a calculated one from the Alexandria database", "space_group": "P2_1/m", "cell": {"a": 7.302, "b": 4.173, "c": 8.894, "beta": 105.5}, "sites": [["V", "2e", 0.047, 0.25, 0.4026], ["V", "2e", 0.2394, 0.25, 0.9974], ["V", "2e", 0.3488, 0.25, 0.3047], ["V", "2e", 0.4437, 0.25, 0.596], ["V", "2e", 0.6623, 0.25, 0.2066], ["V", "2e", 0.8579, 0.25, 0.7965], ["Mo", "2e", 0.5515, 0.25, 0.8957], ["Cr", "2e", 0.1454, 0.25, 0.6972], ["Cr", "2e", 0.7493, 0.25, 0.4996], ["Cr", "2e", 0.9545, 0.25, 0.1031]]}}, "notes_on_the_results": {"notes": ["The magnetic order is undecided, since the lowest states are too close to rank with confidence."]}, "run_times": {"relaxation_and_ground_state": ["The learned potential PET-OMat, first guess at the structure, which DFT may not use (20 atoms): 8 s on 4 vCPUs (AMD EPYC).", "r²SCAN single point, with its SCF unconverged (20 atoms, 36 k-points, spin-polarised): 7.7 min on 4 vCPUs (Intel Xeon).", "r²SCAN single point, 4 runs (20 atoms, spin-polarised): from 3.8 min (36 k-points) to 20 min (168 k-points, light settings) on 16 vCPUs (Intel Xeon), summing to 57 min.", "r²SCAN relaxation, 4 runs: from 18 s (20 atoms, 144 k-points, 7 steps) to 2.2 min (20 atoms, 150 k-points, spin-polarised, 8 steps) on 16 vCPUs, summing to 5.0 min.", "r²SCAN single point, 59 runs: from 13 s (20 atoms, 168 k-points, light settings) to 3.5 min (40 atoms, 168 k-points, spin-polarised) on 16 vCPUs, summing to 66 min.", "r²SCAN single point with band energies (40 atoms, 168 k-points, bands at 162 k-points, spin-polarised): 2.5 min on 16 vCPUs (AMD EPYC).", "Together these used 35 vCPU-hours."]}}